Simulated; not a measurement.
{"formula": "Sr2SeO5", "space_group": "I4mm", "property": "band gap", "method": {"name": "HSE06, without phonons or spin–orbit coupling, but for the values that name the coupling", "program": "dft", "known_error": "In our tests on 150 semiconductors to which it gave 1 to 4 eV, HSE06 missed the measured gap by 0.3 eV on average, and was up to about 1 eV too narrow in ionic ones."}, "structure": {"cell": {"a": 5.742, "c": 7.209}, "sites": [["Sr", "4b", 0, 0.5, 0], ["Se", "2a", 0, 0, 0.2314], ["O", "2a", 0, 0, 0.0017], ["O", "8c", 0.2128, 0.2128, 0.2826]], "relaxed_in": "r²SCAN", "starting_structure": "a calculated one from the Alexandria database"}, "values": {"band_gap_eV": 3.82, "gap_type": "direct", "valence_top_at": "Γ", "conduction_bottom_at": "Γ", "least_direct_gap_eV": 3.82, "band_gap_with_spin_orbit_eV": 3.82}, "ground_state": {"method": "r²SCAN", "program": "dft", "energy_above_hull_meV_per_atom": 89, "band_gap_eV": 2.56, "magnetic_order": "none"}, "notes_on_the_results": {"notes": ["Spin–orbit coupling doesn't change the gap in r²SCAN on this structure, and so is taken not to change HSE06's."]}, "run_times": {"this_property": ["HSE06 single point with band energies (8 atoms, 5×5×5 k-mesh, bands at 3 k-points): 20 s on 16 vCPUs (AMD EPYC).", "r²SCAN+SOC single point with band energies (8 atoms, 72 k-points, with a search for the band edges over many further k-points): 10 s on 16 vCPUs (AMD EPYC).", "Together these used 8.0 vCPU-minutes.", "Of these, the runs added for a study of the band edges with spin–orbit coupling (methods run: r²SCAN+SOC) used 2.7 vCPU-minutes.", "A calculation may also rest on runs that weren't added for it."]}}